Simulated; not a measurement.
{"formula": "HfTcRhSn", "space_group": "F-43m", "property": "plasma frequency and Fermi velocity", "method": {"name": "r²SCAN", "program": "The DFT code and BoltzTraP2 26.3.1", "known_error": "In our tests on 28 metals, its plasma frequencies missed the measured ones by 13% in the median and were mostly too high, most of all in the magnets Fe and FeSn, at 1.7 and 2.6 times the measured."}, "notes": ["BoltzTraP2 interpolated the bands from 4495 irreducible k-points. The sums over the Fermi surface are at 300 K, without spin–orbit coupling. The plasma frequency is Drude's, unscreened. All electrons are taken to have one mean free path λ, which isn't calculated. Correlations that make electrons heavier are left out."], "caution": "Some of these results are doubtful; see the notes after them.", "values": {"plasma_frequency_eV": 0.64, "rms_fermi_velocity_1e5_m_per_s": 2.99, "resistivity_times_mean_free_path_1e-16_ohm_m2": 448}, "structure": {"cell": {"a": 6.443}, "sites": [["Hf", "4a", 0, 0, 0], ["Tc", "4c", 0.25, 0.25, 0.25], ["Rh", "4d", 0.75, 0.75, 0.75], ["Sn", "4b", 0.5, 0.5, 0.5]], "relaxed_in": "r²SCAN", "starting_structure": "a calculated one from the Alexandria database"}, "ground_state": {"method": "r²SCAN", "program": "dft", "energy_above_hull_meV_per_atom": 0, "magnetic_order": "none"}, "notes_on_the_results": {"notes": ["On their own k-mesh, these sums have 0.030 states per eV and atom at the Fermi level.", "In this method it has few carriers, whose number rests on a slight overlap of the bands, so these figures are only rough.", "The remaining notes are on the crystal's structure and ground state.", "The ground state's bands, in r²SCAN, touch or overlap only slightly, and that functional can close a real gap."]}, "run_times": {"this_property": ["r²SCAN single point with band energies, 9 runs (4 atoms, 9×9×9 k-mesh): from 7 s (bands at 47 k-points) to 27 s (bands at 320 k-points) on 4 vCPUs, summing to 2.3 min.", "r²SCAN single point with band energies, 3 runs (4 atoms, 9×9×9 k-mesh): from 9 s (bands at 2,248 k-points) to 21 s (bands at 1,661 k-points) on 16 vCPUs, summing to 39 s.", "BoltzTraP2, band interpolation and Boltzmann transport, 5 runs (4 atoms, 5 bands): from 4 s (47 irreducible k-points) to 40 s (1,661 irreducible k-points) on 4 vCPUs (AMD EPYC), summing to 67 s.", "BoltzTraP2, band interpolation and Boltzmann transport (4 atoms, 5 bands, 4,495 irreducible k-points): 3.9 min on 32 vCPUs (Intel Xeon).", "Together these used 2.5 vCPU-hours."]}}